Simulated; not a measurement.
{"formula": "RuSi4P4", "space_group": "P1", "property": "surface energy and band edges", "of": {"face": "(1 1 0)", "terminations": ["P, with P at 0.95 Å and Si at 1.10 Å beneath it as cut", "P, with Ru at 0.14 Å beneath it as cut"]}, "method": {"name": "r²SCAN on a slab", "program": "dft"}, "notes": ["The cut breaks 8.1 Si–P (2.29 to 2.31 Å) and 5.4 Ru–P (2.41 to 2.46 Å) bonds per nm², for the two new faces together.", "The slab's two sides differ, so its energy and stress are their means, and any pair of numbers is in the order of the terminations.", "The slab is bare and stoichiometric. A learned potential (PET-OMat) chose its cut.", "The remaining notes are on the crystal's structure and ground state.", "The gap in r²SCAN is typically 20 to 30% too narrow, by our tests."], "caution": "Some of these results are doubtful; see the notes after them.", "structure": {"cell": {"a": 4.952, "b": 5.652, "c": 6.181, "alpha": 85.5, "beta": 68.24, "gamma": 70.65}, "sites": [["Ru", "1a", 0, 0, 0], ["Si", "1a", 0.2375, 0.3455, 0.4333], ["Si", "1a", 0.3599, 0.5967, 0.8812], ["Si", "1a", 0.6713, 0.777, 0.2267], ["Si", "1a", 0.845, 0.974, 0.6902], ["P", "1a", 0.1609, 0.0181, 0.3199], ["P", "1a", 0.3425, 0.2297, 0.7592], ["P", "1a", 0.6209, 0.4132, 0.1237], ["P", "1a", 0.7677, 0.6447, 0.5643]], "relaxed_in": "r²SCAN", "starting_structure": "a calculated one from the Materials Project", "slab": {"atoms": 45, "thickness_A": 20.4, "surface_cell": {"a": 6.16, "b": 6.18, "gamma": 103.1}}}, "values": {"mean_surface_energy_J_per_m2": null, "ionisation_energy_eV": null, "electron_affinity_eV": null}, "ground_state": {"method": "r²SCAN", "program": "dft", "energy_above_hull_meV_per_atom": 0, "magnetic_order": "none"}, "notes_on_the_results": {"notes": ["As cut, the slab has an electric field inside, from a polar cut or from charge that passes between its sides, and it wasn't relaxed. Another termination of this face needn't have one. Such a field tilts a slab's levels, and makes its energy depend on its thickness. So its figures are unreliable, and none is given as a value."], "on_the_method": {"known_error": "None applies, since it gives no value."}}, "run_times": {"this_property": ["The learned potential PET-OMat, first guess at the structure, which DFT may not use (9 atoms): 14 s on 4 vCPUs (AMD EPYC).", "The learned potential PET-OMat, screening and relaxations of candidate slabs, 6 runs (at most 128 atoms): from 60 s (1 face) to 5.1 min (16 faces) on 16 vCPUs (AMD EPYC), summing to 11 min.", "r²SCAN single point, 45 runs: from 7 s (18 atoms, 60 k-points) to 4.2 min (90 atoms, 50 k-points, cell with vacuum) on 16 vCPUs (AMD EPYC), summing to 61 min.", "r²SCAN single point, 10 runs: from 10 s (9 atoms, 108 k-points) to 19 s (18 atoms, 48 k-points) on 4 vCPUs (AMD EPYC), summing to 2.3 min.", "r²SCAN relaxation in a fixed cell, 9 runs (cell with vacuum): from 18 s (27 atoms, 9 k-points, 10 steps) to 3.2 min (90 atoms, 21 k-points, 9 steps) on 16 vCPUs (AMD EPYC), summing to 13 min.", "HSE06 single point with band energies (9 atoms, 75 k-points, bands at 9 k-points): 15 s on 16 vCPUs (AMD EPYC).", "r²SCAN single point with band energies, 2 runs (9 atoms, bands at 1 k-point): 7 s (60 k-points) and 8 s (75 k-points) on 4 vCPUs (AMD EPYC).", "r²SCAN single point with band energies (90 atoms, 50 k-points, bands at 22 k-points, cell with vacuum): 5.4 min on 16 vCPUs (AMD EPYC).", "HSE06 single point, 3 runs (cell with vacuum): from 9.2 min (27 atoms, 16 k-points) to 35 min (54 atoms, 8 k-points) on 16 vCPUs (AMD EPYC), summing to 70 min.", "Together these used 43 vCPU-hours.", "These runs were for 12 cuts of its faces together."]}}